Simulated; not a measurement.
{"formula": "MgAg", "space_group": "Pm-3m", "property": "a first look at the mean thermal expansion and, from orthorhombic up, each axis's", "method": {"name": "quasi-harmonic phonons in a learned potential, starting from the crystal as relaxed in r²SCAN", "program": "the learned potential PET-OMat", "settings": {"potential": "PET-OMat"}, "run_in": "PET-OMat", "by_quantity": ["bulk modulus: PET-OMat, Reuss's bound at 300 K, on a structure that the potential relaxed and DFT didn't", "Grüneisen parameter, linear thermal expansion: PET-OMat, quasi-harmonic to first order, on a structure that the potential relaxed and DFT didn't, at 300 K", "heat capacity: PET-OMat, quasi-harmonic to first order, at constant pressure, on a structure that the potential relaxed and DFT didn't, at 300 K"], "in_general": "The potential, not DFT, relaxes the crystal, whose phonons are calculated with it pulled and pushed. Grüneisen's relation gives the expansion, at the volume of 0 K. A potential's phonons can change erratically with strain. Which axis expands most is often wrong. The potential gives the forces and stresses. Our own scripts relax the crystal and take its compliance and force constants by finite differences, phonopy interpolates those, and the scripts sum over the modes.", "caveats": ["This first-order formula was chosen here over the full quasi-harmonic one because it matched measured expansions better, and this crystal may have been among those compared."]}, "notes": ["Thermal expansion, quasi-harmonic to first order, in the learned potential PET-OMat, which learned PBE. The potential itself relaxed the crystal, to 18.52 Å³ per atom, and every value here is for that structure, which DFT didn't relax. The phonons are on a dense mesh, with the crystal pulled and pushed a little. It leaves out electrons, spins, defects, melting and other changes of phase, and any anharmonicity beyond the modes' shift with strain."], "structure": {"cell": {"a": 3.304}, "sites": [["Mg", "1a", 0, 0, 0], ["Ag", "1b", 0.5, 0.5, 0.5]], "relaxed_in": "r²SCAN", "starting_structure": "a measured one from the Crystallography Open Database"}, "values": {"mean_linear_thermal_expansion_at_300_K_by_a_learned_potential_in_10⁻⁶/K": 23.7, "mean_linear_thermal_expansion_from_300_to_1000_K_by_a_learned_potential_in_10⁻⁶/K": null, "mean_Grüneisen_parameter_at_300_K_by_a_learned_potential": 2.05, "thermal_pressure_coefficient_at_300_K_by_a_learned_potential_in_MPa/K": 4.34, "Reuss_bulk_modulus_at_300_K_by_a_learned_potential_in_GPa": "57.3 (and 62.6 at 0 K without vibrations)", "heat_capacity_at_constant_pressure_at_300_K_by_a_learned_potential_in_J/(K·mol_of_atoms)": 24.9, "thermal_expansion_along_a_at_300_K_by_a_learned_potential_in_10⁻⁶/K": 23.7, "thermal_expansion_along_b_at_300_K_by_a_learned_potential_in_10⁻⁶/K": 23.7, "thermal_expansion_along_c_at_300_K_by_a_learned_potential_in_10⁻⁶/K": 23.7}, "notes_on_the_results": {"notes": ["At 300 K the mean linear coefficient is 23.7 × 10⁻⁶/K. The mean coefficient is 17.8 at 100 K, 22.5 at 200 K, 24.2 at 400 K, 24.4 at 500 K and 24.6 at 700 K. By 1000 K its mean length has changed by over 1.7%, beyond which this first-order theory isn't trusted. At face value, and if the crystal stays solid, it gives an average of 24.5 from 300 to 1000 K, which isn't counted as a result. The modes and the stiffness are kept as at 0 K, so a real crystal's coefficient usually rises further when hot.", "At 300 K the coefficient is the mean Grüneisen parameter, 2.05, times the heat capacity, 2.12 J/(K cm³), over three times the bulk modulus, 61.0 GPa by Reuss's bound, all at the volume that zero-point motion gives at 0 K. The first two multiply to the thermal pressure coefficient, by which the pressure rises at fixed volume: 4.34 MPa/K.", "The lower half of the modes, at 70 cm⁻¹ on average and with 95% of their kinetic energy on Ag, have a Grüneisen parameter of 2.18, and add 13.1 × 10⁻⁶/K to the mean coefficient. For the upper half (210 cm⁻¹, 95% on Mg) those are 1.91 and 10.7.", "Zero-point motion changes the static crystal's volume by +0.72%, and warming to 300 K by a further +1.62%. That takes the bulk modulus from the static crystal's 62.6 GPa to 57.3. The heat capacity at 300 K is 23.8 J/(K·mol of atoms) at constant volume, and 24.9 at constant pressure."]}, "run_times": {"this_calculation": ["The learned potential PET-OMat, relaxation (2 atoms): 9 s on 4 vCPUs (Intel Xeon).", "The learned potential PET-OMat, relaxation, and quasi-harmonic phonons in supercells (2-atom unit cell): 24 s on 4 vCPUs (Intel Xeon).", "Together these used 2.2 vCPU-minutes."]}}